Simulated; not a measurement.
{"formula": "Cu3Sn", "space_group": "I4/mmm", "property": "optical response and colour of a metal", "method": {"name": "r²SCAN", "program": "dft", "known_error": "In our tests on 21 metals, its reflectance near 633 nm missed the measured one by 4 percentage points in the median, but by 19 to 28 in copper, TiN and AuAl₂, and in an earlier test by 38 in VN."}, "notes": ["The spectrum is that of independent particles, without local fields or spin–orbit coupling. The free electrons' damping isn't calculated, but taken as 0.1 eV. The transitions between bands are smeared by 0.1 eV, and their lifetimes, which would smooth peaks and dips, are left out.", "A reflectance is a flat surface's at normal incidence, and the colour is that of its mirror reflection in daylight. They and ε are means over polarisations. The film is free-standing and has that mean ε, and the sunlight is AM1.5G. The sphere is far smaller than the wavelength, and a value for a range is a mean over photon energy.", "r²SCAN puts the filled d bands of Cu too high, so any transitions from them begin too low, in a true metal by some tenths of an eV.", "The lowest plasmon is taken as the first energy at which ε₁ rises through zero with an ε₂ under 2, or under 5 if that zero is sharp. The strongest peak of energy loss can lie far higher. Over 8 eV ε₁ often grazes zero, so the plasmon can be many eV wide, and another zero could have counted. Its energy hasn't been tested against measurement.", "The remaining notes are on the crystal's structure and ground state.", "r²SCAN puts grey tin, the reference for Sn, about 0.1 eV per atom too far below white tin, the metal (against the real difference in Mehl et al., arXiv:2010.07168). So a metal's formation energy can be about 0.1 eV too high for each Sn atom, as our fit to measured intermetallics also finds, with a wide scatter. That changes its energy above the hull only where elemental Sn is a competing phase."], "caution": "The crystal's structure or ground state is in some doubt; see the notes after the results.", "structure": {"cell": {"a": 3.851, "c": 7.552}, "sites": [["Cu", "2a", 0, 0, 0], ["Cu", "4d", 0, 0.5, 0.25], ["Sn", "2b", 0, 0, 0.5]], "relaxed_in": "r²SCAN", "starting_structure": "a calculated one from the Alexandria database"}, "values": {"unscreened_plasma_energy_of_free_electrons_eV": 7.63, "least_unscreened_plasma_energy_over_polarisations_eV": 7.49, "polarisation_of_plasmon_and_onset": "none, as they are those of the mean ε", "lowest_plasmon_eV": 15.83, "interband_onset_eV": null, "reflectance_percent": {"450 nm": 62, "550 nm": 63, "633 nm": 71, "650 nm": 72}, "permittivity_at_633_nm": {"ε1": -12, "ε2": 12}, "interband_ε2": {"0.5 eV": 56, "0.75 eV": 34, "1 eV": 33, "1.25 eV": 27, "1.5 eV": 15, "2 eV": 11, "3 eV": 7.6, "5 eV": 7.6}, "plasmonic_quality_−ε1/ε2_at_633_nm": 1.0, "colour_CIELAB": {"L*": 84, "a*": 3, "b*": 2, "C*": 4}, "sunlight_absorbed_by_an_opaque_piece_percent": 25, "daylight_through_a_10_nm_film_percent": 30, "width_of_hyperbolic_range_eV": 0.0, "absorption_of_a_small_sphere_in_water_um2_per_um3": {"400 to 700 nm": 21, "700 to 1350 nm": 2.6}, "mean_interband_ε2_from_800_to_2500_nm": 31}, "ground_state": {"method": "r²SCAN", "program": "dft", "energy_above_hull_meV_per_atom": 68, "magnetic_order": "none"}, "notes_on_the_results": {"notes": ["The free electrons' plasma energy is 7.63 eV (7.7 across c and 7.5 along c). With the transitions between bands, the lowest plasmon lies at 15.83 eV, where the mean ε₁ rises through zero and ε₂, with the free electrons' part, is 0.71.", "Up to 8 eV, the mean ε₂ of the transitions between bands has a local peak of 9.0 at 4.4 eV. It is already over 1 at 0.3 eV, the lowest energy that is looked at, so no onset is given. A clear window, in which it stays under 1 just above the plasmon, is looked for only where the plasmon lies under 5 eV.", "The absorption of a small sphere of it in water has no strong, clear peak between 0.5 and 5 eV, but rises to 66 μm² per μm³ by 5 eV. The sphere's plasmon needs ε₁ near −3.5 and a small ε₂.", "From 5.23 eV to 5.46 eV, ε₁ is negative for one polarisation and positive for another. But to count as hyperbolic it has to be larger in size than ε₂ in both, and no such range is 0.05 eV wide. Within that stretch it comes nearest at 5.36 eV, where ε is −2.8 + 7.5i across c and 0.70 + 7.6i along c.", "The remaining notes are on the crystal's structure and ground state.", "Another structure of this formula, one from the Materials Project in space group P6_3/mmc, lies 41 meV per atom below the crystal."]}, "run_times": {"this_property": ["r²SCAN single point with independent-particle optics (4 atoms, 1,024 k-points, 19 empty bands): 5.0 min on 4 vCPUs (AMD EPYC)."]}}